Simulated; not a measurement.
{"capacitor": "A film of wurtzite AlN (0001), 8 cation planes thick, at the polar bulk's lattice, between Ir(110) electrodes", "model": "It's a periodic stack at 0 K, which starts as one domain with abrupt, coherent interfaces, though the search may move their outermost anions. One slab of the electrode joins the film's top to the next image's bottom, which shorts the capacitor. The cell's area is 41.6 Å², each plane has 5 of the film's cations, and the electrodes are strained onto it. Unless a change is named, the film starts stoichiometric, in whole bilayers. Polarisation is counted from the flat, layered form's, so it points to the metal-polar face.", "method": "Plane-wave PAW DFT in VASP 6.6.1 at 520 eV, with 4 irreducible k-points, Gaussian smearing of 0.15 eV and no spin. For each face the learned potential PET-MAD proposed structures, from a basin-hopping search of the registry and the outermost atoms' places, at one orientation of the electrode. Where it found several low ones, they were ranked by three DFT steps each, in a film of 6 cation planes whose middle was held as in the bulk. The whole stack's atoms and its third cell vector were then relaxed in r²SCAN+rVV10, with PET-MAD proposing the steps. Every other method is a single point on that structure. A barrier is the distance from the Fermi level to the film's band edge, extrapolated to its outermost cations along the straight line of the electrostatic potential at its middle's atoms, whose slope is the field. In a polar (001) fluorite that line is fitted with a tail from each face, which falls to 31% a plane, so its field is the one that the middle would have without the faces' distortions. r²SCAN+rVV10's edges are those of a crystal that repeats the film's middle, on a Γ-centred mesh and without spin–orbit coupling. Each other method's edges are those, moved by its difference from r²SCAN+rVV10 in the bulk. r²SCAN+rVV10, PBEsol, LDA and RPBE, whose gaps are too small, are each self-consistent in the whole stack, as is TASK, whose gap is wider. The values with HSE06's edges keep r²SCAN+rVV10's potential and Fermi level in the stack. The polarisation is the Berry phase of the crystal that repeats the middle, and the displacement field adds the electrons' response to the film's field, by PBEsol's optical permittivity. A layer's offset is null where it lacks a fifth or more of the bulk's anions. A contact is a pair within 1.2 times the sum of its covalent radii, and isn't a bond where anions lie between two metals.", "known_errors": "These ideal interfaces miss our marks against measured ones, which are rough, oxidised and full of defects. Our 52 barriers with HSE06's edges are a mean of 0.6 eV (28%) off, counting three that we couldn't calculate as wholly wrong, and their changes between electrodes 0.47 eV (94%), with 71% of signs right. In GaN the Fermi level always came out too near the valence band, by up to 1.2 eV. In our own tests, HSE06 in the whole stack differed from its edges alone by a mean of 0.15 eV, and by up to 0.7 (25%). An electrode twice as thick moved two stacks' barriers by up to 0.07 eV (3%), and Quantum ESPRESSO matched VASP's PBEsol barriers to a mean of 0.01 eV (under 1%). The barriers' changes on switching also miss our mark. Eight are a mean of 0.7 eV (130%) from measured ones, which is worse than guessing no change. SrRuO₃'s screening length on BaTiO₃ is 2.1 and 3.4 times two measured ones. An electrode twice as thick moved two stacks' changes by 0.05 eV (14 and 10%). Faces of nearly the same energy can have very different barriers, and the search can miss a lower one. Between HfO₂, Hf₀.₅Zr₀.₅O₂ and ZrO₂ on one electrode, beyond the usual shift between those films, 30% of the barriers differed by over 0.25 eV (14% of their mean), and the worst by 2.5 eV, which can reverse the change on switching. So such a difference may come from the face that was found, and not from the film or electrode.", "numerical_checks": "The relaxation took 4 DFT points, and left a largest force of 0.030 eV/Å. A single point with spin ended with no moment over 0.05 µB. A finer k-mesh moves PBEsol's barriers by up to 0.007 eV (0.2% of its gap), and the voltage across the film from -0.476 to -0.477 V (by 0%).", "the_film's_bulk": {"lattice": "stress-free", "atoms_in_its_cell": 4, "that_cell's_r²SCAN+rVV10_edges_A": [3.101, 3.101, 4.968], "angles_deg": [90.0, 90.0, 120.0], "gaps_eV": {"r²SCAN+rVV10": 4.93, "PBEsol": 4.22, "LDA": 4.32, "RPBE": 4.34, "TASK": 6.01, "HSE06": 5.67}, "the_polar_phase's_r²SCAN+rVV10_polarisation_across_the_film_uC_per_cm2": 135.2, "its_PBEsol_optical_permittivity": 4.7}, "the_electrodes": {"crystal": "fcc Ir", "face": "Ir(110)", "r²SCAN+rVV10_bulk_a_b_c_A": [3.847, 3.847, 3.847], "principal_strains_to_fit_the_film_percent": [0.8, -1.3], "atomic_planes": 7, "atoms_in_its_first_plane": {"Ir": 4}}, "on_switching": {"about": "The downward state is the upward one inverted. Each polarity has its own lowest interfaces, so these include any change in their bonding or registry, which a real electrode may not follow. The effective screening length is ε₀ times the barrier's change over the displacement field's, and is negative where that bonding outweighs the imperfect screening.", "either_electrode": {"electron_barrier_with_the_polarisation_pointing_away_less_towards_it_eV": {"r²SCAN+rVV10": 0.54, "PBEsol": 0.48, "LDA": 0.49, "RPBE": 0.48, "TASK": 0.58, "the_methods_agree_in_sign": "yes", "PBEsol_on_a_finer_k-mesh": 0.48}, "r²SCAN+rVV10_effective_screening_length_A": 0.018}}, "polarised_upwards": {"outcome": "It stays polar, with 99% of the bulk's polarisation across its middle.", "between_the_outermost_cation_planes_A": 17.42, "barriers_at_the_bottom_and_top_eV": {"HSE06's edges on r²SCAN+rVV10's line-up": {"for_electrons": [3.43, 2.89], "for_holes": [2.22, 2.76]}, "r²SCAN+rVV10": {"for_electrons": [3.34, 2.8], "for_holes": [1.57, 2.11]}, "PBEsol": {"for_electrons": [2.81, 2.33], "for_holes": [1.4, 1.87]}, "LDA": {"for_electrons": [2.91, 2.42], "for_holes": [1.4, 1.88]}, "RPBE": {"for_electrons": [2.89, 2.41], "for_holes": [1.43, 1.91]}, "TASK": {"for_electrons": [4.22, 3.65], "for_holes": [1.77, 2.35]}, "PBEsol_on_a_finer_k-mesh": {"for_electrons": [2.8, 2.32], "for_holes": [1.4, 1.88]}}, "upward_field_in_the_film_MV_per_cm": {"r²SCAN+rVV10": -3.1, "PBEsol": -2.7, "LDA": -2.8, "RPBE": -2.8, "TASK": -3.3}, "r²SCAN+rVV10_in_the_middle": {"upward_polarisation_of_its_structure_at_no_field_uC_per_cm2": 133.6, "upward_displacement_field_uC_per_cm2": 132.3, "strain_across_the_film_percent": -0.1}, "r²SCAN+rVV10_cation_planes_from_the_bottom": {"height_A": [0.0, 2.49, 4.97, 7.45, 9.93, 12.41, 14.89, 17.42], "cations'_offset_above_their_layer's_anions_A": [0.53, 0.58, 0.58, 0.58, 0.58, 0.58, 0.58, 0.63], "that_offset_in_the_bulk_A": [0.59, 0.59, 0.59, 0.59, 0.59, 0.59, 0.59, 0.59], "states_at_the_Fermi_level_per_eV_and_cation": [0.016, 0.0012, 0.00015, 2.5e-05, 8.3e-05, 0.00074, 0.0085, 0.015], "cations'_mean_Bader_charge_e": [2.39, 2.4, 2.4, 2.4, 2.4, 2.4, 2.4, 2.33]}, "r²SCAN+rVV10_interfaces": {"bottom": {"outermost_cations_to_the_electrode's_first_plane_A": 2.45, "that_plane's_buckling_A": 0.16, "outermost_non-metals'_heights_beyond_those_cations_A": {"N": [0.45, 0.52, 0.53, 0.58, 0.58]}, "contacts_from_the_film_to_the_electrode": [{"pair": "N–Ir", "per_nm2": 12.0, "shortest_and_mean_A": [2.05, 2.16]}, {"pair": "Al–Ir", "per_nm2": 19.2, "shortest_and_mean_A": [2.65, 2.96]}], "Bader_charge_of_the_electrode's_nearer_half_e_per_nm2": 1.9, "outermost_non-metals'_mean_Bader_charges_e": {"N": -2.01}, "search": "PET-MAD relaxed 192 structures, and DFT tried 2. In J/m² over the chosen one they had 0.02, 0.00 in r²SCAN+rVV10, roughly, and -0.03, 0.00 on PET-MAD."}, "top": {"outermost_cations_to_the_electrode's_first_plane_A": 2.03, "that_plane's_buckling_A": 0.11, "outermost_non-metals'_heights_beyond_those_cations_A": {"N": [-0.7, -0.68, -0.67, -0.55, -0.54]}, "contacts_from_the_film_to_the_electrode": [{"pair": "Al–Ir", "per_nm2": 31.2, "shortest_and_mean_A": [2.48, 2.77]}], "Bader_charge_of_the_electrode's_nearer_half_e_per_nm2": -6.68, "outermost_non-metals'_mean_Bader_charges_e": {"N": -2.32}, "search": "Of 192 structures relaxed on PET-MAD, no other was distinct and low enough to try in DFT."}}, "r²SCAN+rVV10_structure": {"formula": "N40Al40Ir28", "cell_A": [[0.0, 5.371, 0.0], [-7.752, 2.685, 0.0], [-1.182, -1.232, 29.933]], "only_these_atoms_are_printed": "those from 0.7 Å inside the outermost cations' planes to 3.7 Å outside", "atoms_x_y_z_A": "Ir -6.36 3.63 -2.50; Ir -2.45 0.95 -2.49; Ir -2.48 3.64 -2.48; Ir -6.36 6.32 -2.34; N -4.94 6.26 -0.58; N -0.08 3.57 -0.58; N -3.24 3.56 -0.53; N -1.77 0.88 -0.52; N -6.38 3.58 -0.45; Al -3.35 5.36 -0.04; Al -4.81 2.65 -0.03; Al -0.20 5.34 -0.03; Al -1.66 2.67 -0.03; Al -6.38 5.34 0.12; N -1.73 2.68 16.73; N -4.90 2.70 16.74; N -6.33 5.39 16.75; N -3.25 5.37 16.88; N -0.22 5.38 16.89; Al -3.29 3.52 17.32; Al -0.18 3.52 17.33; Al -6.38 3.64 17.43; Al -4.84 6.32 17.44; Al -1.74 0.99 17.61; Ir -7.55 7.80 19.40; Ir -3.64 5.11 19.40; Ir -3.66 2.39 19.50; Ir -7.53 5.07 19.51; Ir -1.72 1.07 20.72; Ir -5.61 6.43 20.73; Ir -5.58 3.75 20.73; Ir -1.72 3.74 20.75"}}, "run_times": ["r²SCAN+rVV10 relaxation of the film's bulk crystal in VASP (4 atoms): 126 s on 32 vCPUs (AMD EPYC).", "r²SCAN+rVV10, PBEsol, LDA, RPBE, TASK band edges of the film's bulk crystal in VASP (4 atoms): 22 s on 32 vCPUs (AMD EPYC).", "HSE06 band edges of the film's bulk crystal in VASP (4 atoms): 49 s on 32 vCPUs (AMD EPYC).", "r²SCAN+rVV10 Berry phases and PBEsol optical permittivity of the film's bulk crystal in VASP (4 atoms): 206 s on 32 vCPUs (Intel Xeon).", "r²SCAN+rVV10 relaxation of an electrode's bulk crystal in VASP (4 atoms): 359 s on 16 vCPUs (AMD EPYC).", "search for an interface's structure with the learned potential PET-MAD, 2 runs (68 atoms): 301 to 327 s each on 32 vCPUs (Intel Xeon).", "first relaxation of a capacitor with the learned potential PET-MAD, 3 runs (88 to 108 atoms): 15 to 22 s each on 8 vCPUs (Intel Xeon).", "r²SCAN+rVV10 relaxation of a capacitor in VASP, with steps from PET-MAD, 3 runs (88 to 108 atoms): 670 to 1,136 s each on 32 vCPUs (AMD EPYC, Intel Xeon).", "r²SCAN+rVV10 single point of a capacitor in VASP, with Bader charges by critic2 (108 atoms): 355 s on 32 vCPUs (Intel Xeon).", "PBEsol, LDA, RPBE single points of a capacitor in VASP (108 atoms): 515 s on 32 vCPUs (AMD EPYC).", "PBEsol single point of a capacitor in VASP (108 atoms): 453 s on 32 vCPUs (AMD EPYC).", "r²SCAN+rVV10 single point of a capacitor with spin in VASP (108 atoms): 1,088 s on 32 vCPUs (AMD EPYC).", "TASK single point of a capacitor in VASP (108 atoms): 578 s on 32 vCPUs (AMD EPYC).", "r²SCAN+rVV10 band edges and Berry phase of a crystal that repeats the film's middle in VASP (4 atoms): 51 s on 32 vCPUs (AMD EPYC)."]}